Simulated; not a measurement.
{"formula": "Sc3PtAg2", "space_group": "Cmmm", "property": "plasma frequency and Fermi velocity", "method": {"name": "r²SCAN", "program": "The DFT code and BoltzTraP2 26.3.1", "known_error": "In our tests on 28 metals, its plasma frequencies missed the measured ones by 13% in the median and were mostly too high, most of all in the magnets Fe and FeSn, at 1.7 and 2.6 times the measured."}, "notes": ["BoltzTraP2 interpolated the bands from 15802 irreducible k-points. The sums over the Fermi surface are at 300 K, without spin–orbit coupling. The plasma frequency is Drude's, unscreened. All electrons are taken to have one mean free path λ, which isn't calculated. Correlations that make electrons heavier are left out."], "values": {"plasma_frequency_eV": 4.32, "rms_fermi_velocity_1e5_m_per_s": 4.62, "resistivity_times_mean_free_path_1e-16_ohm_m2": 12.9, "lowest_plasma_frequency_eV": 3.98, "highest_plasma_frequency_eV": 4.6, "resistivity_times_mean_free_path_along_best_axis_1e-16_ohm_m2": 11.3, "resistivity_times_mean_free_path_along_worst_axis_1e-16_ohm_m2": 15.2}, "structure": {"cell": {"a": 4.748, "b": 14.289, "c": 6.761}, "sites": [["Sc", "4k", 0, 0, 0.2439], ["Sc", "8n", 0, 0.3289, 0.2364], ["Pt", "4i", 0, 0.1576, 0], ["Ag", "2b", 0.5, 0, 0], ["Ag", "2c", 0.5, 0, 0.5], ["Ag", "4j", 0, 0.1681, 0.5]], "relaxed_in": "r²SCAN", "starting_structure": "a calculated one from the Alexandria database"}, "ground_state": {"method": "r²SCAN", "program": "dft", "energy_above_hull_meV_per_atom": 35, "magnetic_order": "none"}, "notes_on_the_results": {"notes": ["The plasma frequency is 4.60 eV along c, 4.35 along a and 3.98 along b, with a root mean square of 4.32. On their own k-mesh, these sums have 0.64 states per eV and atom at the Fermi level.", "The resistivity times λ is 11.3 × 10⁻¹⁶ Ω m² along c, 12.8 along a and 15.2 along b, with a harmonic mean of 12.9."]}, "run_times": {"this_property": ["r²SCAN single point with band energies, 40 runs (12 atoms, 192 k-points): from 11 s (bands at 70 k-points) to 46 s (bands at 930 k-points) on 16 vCPUs, summing to 21 min.", "BoltzTraP2, band interpolation and Boltzmann transport, 5 runs (12 atoms, 10 bands): from 5 s (168 irreducible k-points) to 37 s (2,620 irreducible k-points) on 4 vCPUs (Intel Xeon), summing to 62 s.", "BoltzTraP2, band interpolation and Boltzmann transport, 2 runs (12 atoms, 10 bands): 4.0 min (7,476 irreducible k-points) and 29 min (15,802 irreducible k-points) on 32 vCPUs.", "Together these used 23 vCPU-hours."]}}